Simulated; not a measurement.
{"formula": "Na2PdSe2", "space_group": "Cmc2_1", "property": "Pockels effect", "method": {"name": "r²SCAN perturbation theory for χ⁽²⁾, the Raman tensors, the Born charges and the vibrations at Γ, in a clamped cell at 0 K and at low optical frequency", "program": "The DFT code, with our own scripts for combining those by Veithen, Gonze and Ghosez's formula", "known_error": "In our tests on three crystals whose gaps in r²SCAN are under 1.5 eV, CdSe's r was 0.9 times the measured one, GaAs's 1.4 times, and CuCl's had the wrong sign."}, "notes": ["r is in Voigt's notation, with x, y and z along a, b and c. Symmetry gives the entries that aren't listed, and all change sign in the inverted crystal.", "Each largest value is over all polarisations of the light and directions of the field. The field's sense, which isn't given, is the one that makes r positive, and its parts' signs follow that.", "A field E changes the refractive index n by −n³rE/2."], "values": {"largest_r_pm_per_V": 4.07, "largest_n3r_pm_per_V": 99.0, "largest_n3r_over_the_permittivity_along_the_field_pm_per_V": 6.0, "of_the_largest_r": {"light_polarised": "at θ = 45° from z and φ = 0° from x", "field": "along a", "electrons_part_pm_per_V": 3.42, "ions_part_pm_per_V": 0.65, "clamped_permittivity_along_the_field": 17.3, "vibrations_that_give_most": [{"frequency_cm-1": 111, "part_pm_per_V": 0.79, "kinetic_energy": "87% on Na"}, {"frequency_cm-1": 169, "part_pm_per_V": -0.12, "kinetic_energy": "95% on Se"}]}, "of_the_largest_n3r": {"light_polarised": "at θ = 59° from z and φ = 0° from x", "field": "at θ = 77° from z and φ = 0° from x", "refractive_index": 2.995, "r_pm_per_V": 3.69, "electrons_part_pm_per_V": 3.34, "ions_part_pm_per_V": 0.34, "vibrations_that_give_most": [{"frequency_cm-1": 111, "part_pm_per_V": 0.68, "kinetic_energy": "87% on Na"}]}, "of_the_largest_n3r_over_the_permittivity": {"light_polarised": "at θ = 64° from z and φ = 0° from x", "field": "at θ = 53° from z and φ = 0° from x", "refractive_index": 3.069, "r_pm_per_V": 3.2, "electrons_part_pm_per_V": 3.24, "ions_part_pm_per_V": -0.03, "clamped_permittivity_along_the_field": 15.4, "vibrations_that_give_most": [{"frequency_cm-1": 111, "part_pm_per_V": 0.49, "kinetic_energy": "87% on Na"}, {"frequency_cm-1": 63, "part_pm_per_V": -0.2, "kinetic_energy": "78% on Se and 20% on Na"}]}, "r_pm_per_V": {"r51": -4.07, "r33": 1.81, "r13": -1.76, "r42": 0.81, "r23": -0.33}, "electrons_parts_pm_per_V": {"r51": -3.43, "r33": -1.16, "r13": -1.97, "r42": 0.66, "r23": 0.83}, "ions_parts_pm_per_V": {"r51": -0.64, "r33": 2.97, "r13": 0.21, "r42": 0.15, "r23": -1.16}, "refractive_indices_for_light_polarised": {"along a": 3.277, "along b": 2.217, "along c": 2.482}}, "structure": {"cell": {"a": 3.711, "b": 10.707, "c": 11.319}, "sites": [["Na", "4a", 0, 0.0634, 0], ["Na", "4a", 0, 0.3242, 0.2205], ["Pd", "4a", 0, 0.3648, 0.8788], ["Se", "4a", 0, 0.0468, 0.2592], ["Se", "4a", 0, 0.2225, 0.4998]], "relaxed_in": "r²SCAN", "starting_structure": "a calculated one from the Materials Project"}, "ground_state": {"method": "r²SCAN", "program": "dft", "energy_above_hull_meV_per_atom": 0, "magnetic_order": "none"}, "notes_on_the_results": {"notes": ["The electrons' response keeps r²SCAN's own gap, which is about 1.1 eV on its k-mesh, though a mesh can miss the band edges. The cell is clamped, as above its acoustic resonances, so the part that a piezoelectric strain adds is left out.", "The remaining notes are on the crystal's structure and ground state.", "An estimate puts this formula's other structure higher. It rests on a stored DFT result in the DFT code's r²SCAN+rVV10, shifted by a fit to the scale of the DFT code's r²SCAN. Only the shift depends on a structure that a learned potential relaxed.", "At its size, the gap in r²SCAN is typically 20 to 40% too narrow, by our tests, and can be under half the real one."]}, "run_times": {"this_property": ["r²SCAN DFPT Raman tensors and χ⁽²⁾ with their ground state (10 atoms, 72 k-points, 1,125-point k-mesh for the density and further k-points of its own for the field's response): 8.2 min on 16 vCPUs (Intel Xeon).", "r²SCAN DFPT Γ-point phonons, permittivity and Born charges with their ground state (10 atoms, 96 k-points, further k-points of its own for the field's response): 48 s on 16 vCPUs (AMD EPYC).", "Together these used 2.4 vCPU-hours."]}}